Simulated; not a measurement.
{"formula": "Sc2BiTe", "space_group": "R3m", "property": "plasma frequency and Fermi velocity", "method": {"name": "r²SCAN+rVV10", "program": "The DFT code and BoltzTraP2 26.3.1", "known_error": "In our tests on 28 metals, its plasma frequencies missed the measured ones by 13% in the median and were mostly too high, most of all in the magnets Fe and FeSn, at 1.7 and 2.6 times the measured."}, "notes": ["BoltzTraP2 interpolated the bands from 213 irreducible k-points. The sums over the Fermi surface are at 300 K, without spin–orbit coupling. The plasma frequency is Drude's, unscreened. All electrons are taken to have one mean free path λ, which isn't calculated. Correlations that make electrons heavier are left out.", "These are the figures of the magnetic order that is given, and can change much with that order."], "caution": "The crystal's structure or ground state is in some doubt; see the notes after the results.", "structure": {"cell": {"a": 4.105, "c": 21.662}, "sites": [["Sc", "3a", 0, 0, 0], ["Sc", "3a", 0, 0, 0.1715], ["Bi", "3a", 0, 0, 0.5831], ["Te", "3a", 0, 0, 0.754]], "relaxed_in": "r²SCAN+rVV10", "starting_structure": "a calculated one from the Alexandria database"}, "values": {"plasma_frequency_eV": 2.24, "rms_fermi_velocity_1e5_m_per_s": 3.24, "resistivity_times_mean_free_path_1e-16_ohm_m2": 33.8, "lowest_plasma_frequency_eV": 1.57, "highest_plasma_frequency_eV": 2.51, "resistivity_times_mean_free_path_along_best_axis_1e-16_ohm_m2": 27.2, "resistivity_times_mean_free_path_along_worst_axis_1e-16_ohm_m2": 65.2, "spin_polarisation_of_current_percent": -14}, "ground_state": {"method": "r²SCAN+rVV10", "program": "dft", "energy_above_hull_meV_per_atom": 99, "magnetic_order": "ferromagnetic", "kind_of_order_is_decided_in_this_method": false}, "notes_on_the_results": {"notes": ["The plasma frequency is 2.51 eV in the ab plane and 1.57 along c, with a root mean square of 2.24.", "The resistivity times λ is 27.2 × 10⁻¹⁶ Ω m² in the ab plane and 65.2 along c, with a harmonic mean of 33.8.", "The mean plasma frequency is 1.47 eV for the majority spin and 1.70 eV for the minority spin, which add in squares. In these sums the two spins have 0.26 and 0.22 states per eV and atom, with root-mean-square velocities of 2.90 and 3.59 × 10⁵ m/s. With one relaxation time, the current's spin polarisation is 14%, in favour of the minority spin.", "The remaining notes are on the crystal's structure and ground state.", "The crystal lies 99 meV per atom above another structure of this formula, one from OQMD in space group Pbcm.", "The magnetic order is undecided, since the lowest states are too close to rank with confidence. DFT often gives a metal weak moments that the real one lacks, so this one's may not be real."]}, "run_times": {"this_property": ["r²SCAN+rVV10 single point with band energies, 3 runs (4 atoms, 2,048 k-points, spin-polarised): from 19 s (bands at 98 k-points) to 24 s (bands at 213 k-points) on 16 vCPUs (AMD EPYC), summing to 66 s.", "BoltzTraP2, band interpolation and Boltzmann transport, 2 runs (4 atoms, 3 bands): 2 s (98 irreducible k-points) and 2 s (213 irreducible k-points) on 4 vCPUs (AMD EPYC).", "Together these used 18 vCPU-minutes."]}}